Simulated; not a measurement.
{"formula": "PuS2Cl2", "space_group": "C2/m", "property": "relaxed structure and formation energy", "method": {"name": "r²SCAN+rVV10", "program": "dft", "known_error": "On compounds of Pa to Cm in our tests, with or without rVV10, it missed over 50 measured formation enthalpies by 0.07 to 0.08 eV per atom and 147 volumes by 2.2% on average."}, "notes": ["A learned potential took the relaxation's first steps, and DFT finished it. No distortion of lower symmetry was looked for, except any that an order of spins or orbitals brings, so the crystal may be unstable against one.", "The values with spin–orbit coupling rest on a further run, with no atom moved and the spins started along c. All the others leave it out. With Pa to Cm we haven't tested the coupling's effect on the formation energy against measurement, and it can differ much between functionals and between programs.", "The hull is built from a list of measured and predicted phases of these elements, in the same method. Most of those were relaxed by a learned potential and then loosely by DFT, which in a few left the potential's cell as it was.", "In our tests the cohesive energies of Th to Cm missed by up to 1 eV per atom.", "The density takes Pu's mass number as 244.", "A label such as S1 counts that element's sites, in the structure's order.", "Our list of phases has no other structure of this formula, so none was compared.", "A partly filled 5f shell has several states in r²SCAN, and a calculation can end in one that is up to 0.1 eV per atom above the lowest, with another gap and another ranking of the magnetic orders.", "The moments on plutonium are the spins alone, without the orbital moment, which opposes the spin and is usually as large or larger. The real moments on plutonium, and their order, may be quite different, or they may vanish. With five 5f electrons plutonium's real moment is about 1 μB at most, and with six it is zero, so a larger spin here doesn't mean a larger real moment.", "Plutonium has no stable isotope, so this crystal is radioactive.", "Its gap is called direct or indirect in the zone of the magnetic cell, which is twice as large as the crystal's primitive cell and folds its bands. r²SCAN puts the filled 5f levels of plutonium too high and the empty ones too low, so the real gap may be much wider than r²SCAN's, as it was by 1.5 to 2 eV in our tests of three dioxides.", "r²SCAN+rVV10 can choose the wrong magnetic order, or give one to a crystal that really has none."], "caution": "Some of these results are doubtful; see the notes after them.", "values": {"formation_energy_eV_per_atom": -1.664, "energy_above_hull_meV_per_atom": 51, "cohesive_energy_eV_per_atom": 4.16, "band_gap_eV": 0.61, "gap_is_direct": true, "least_direct_gap_eV": 0.61, "density_g_per_cm3": 4.77, "volume_Å3_per_atom": 26.37, "magnetic_order": "antiferromagnetic", "kind_of_order_is_decided_in_this_method": false, "net_moment_μB_per_formula_unit": 0.0, "formation_energy_with_spin_orbit_eV_per_atom": -1.67, "band_gap_with_spin_orbit_eV": 0.73, "dimensions_of_bonding": 2, "is_polar": false, "nearest_neighbours_Å": {"S–S": 2.04, "Pu–Cl": 2.7}, "neighbours": {"Pu": "4 Cl (2 at 2.70 and 2 at 2.75 Å) and 4 S (2 at 2.76 and 2 at 2.78 Å)", "S1": "1 S at 2.04 Å and 2 Pu at 2.76 Å", "S2": "1 S at 2.04 Å and 2 Pu at 2.78 Å", "Cl": "2 Pu at 2.70 and 2.75 Å (102° apart)"}, "shortest_distances_of_other_pairs_Å": {"Pu–Pu": 3.78}, "lowest_mixture_of_other_formulas": [{"formula": "PuCl3", "space_group": "P6_3/m", "share_of_atoms": 0.533, "formation_energy_eV_per_atom": -2.514, "structure_is_from": "the Materials Project"}, {"formula": "Pu2S5", "space_group": "P4_2/nmc", "share_of_atoms": 0.233, "formation_energy_eV_per_atom": -1.601, "structure_is_by_analogy": true}, {"formula": "S", "share_of_atoms": 0.233}], "energy_above_that_mixture_meV_per_atom": 51}, "structure": {"cell": {"a": 6.846, "b": 12.557, "c": 6.69, "beta": 113.5}, "sites": [["Pu", "4g", 0, 0.1505, 0], ["S", "4i", 0.13, 0, 0.3277], ["S", "4i", 0.3233, 0, 0.1619], ["Cl", "8j", 0.2718, 0.3011, 0.2453]], "relaxed_in": "r²SCAN+rVV10", "before_relaxation": {"source": "a calculated one from the Alexandria database", "space_group": "C2/m", "cell": {"a": 7.06, "b": 12.378, "c": 7.315, "beta": 104.11}, "sites": [["Pu", "4g", 0, 0.1554, 0], ["S", "4i", 0.0783, 0, 0.2853], ["S", "4i", 0.2828, 0, 0.1327], ["Cl", "8j", 0.242, 0.2998, 0.2185]]}}, "notes_on_the_results": {"notes": ["Through its 4 S and 4 Cl, Pu shares a face with 1 Pu, and edges with 2 Pu.", "The strongest bonds, judged by their lengths, form layers, and the shortest contact between those is S–S at 3.43 Å.", "The formation energy is relative to distorted δ-Pu (not its usual form, antiferromagnetic in r²SCAN+rVV10, unlike the real metal), orthorhombic S₈ and Cl₂ molecules.", "The magnetic order is undecided, since the lowest states are too close to rank with confidence.", "The gap depends on the order: in r²SCAN+rVV10 and on the same k-points, another state, with a net moment of 4.0 μB per formula unit, has a gap that is 0.10 eV narrower.", "Spin–orbit coupling changes the gap by at most a third, and on average narrows the direct gaps by under a third of the least one, so the bands are taken not to be inverted by it."]}, "run_times": {"relaxation_and_ground_state": ["The learned potential PET-OMat, first guess at the structure, which DFT may not use (10 atoms): 16 s on 4 vCPUs (Intel Xeon).", "r²SCAN+rVV10 single point (10 atoms, 30 k-points, spin-polarised): 60 s on 4 vCPUs (Intel Xeon).", "r²SCAN+rVV10 single point, 26 runs (spin-polarised): from 11 s (10 atoms, 80 k-points, light settings) to 5.7 min (20 atoms, 40 k-points, light settings) on 16 vCPUs, summing to 27 min.", "r²SCAN+rVV10 relaxation, 6 runs (spin-polarised): from 64 s (10 atoms, 80 k-points, 2 steps) to 5.5 min (20 atoms, 40 k-points, 13 steps) on 16 vCPUs, summing to 22 min.", "r²SCAN+rVV10 relaxation (20 atoms, 40 k-points, spin-polarised, 11 steps): 7.0 min on 32 vCPUs (AMD EPYC).", "r²SCAN+rVV10 relaxation, with its SCF unconverged (20 atoms, 40 k-points, spin-polarised): 4.5 min on 16 vCPUs (Intel Xeon).", "r²SCAN+rVV10 single point with band energies, 3 runs (20 atoms, spin-polarised): from 4.8 min (24 k-points, bands at 12 k-points) to 7.9 min (90 k-points, bands at 45 k-points) on 16 vCPUs, summing to 18 min.", "r²SCAN+rVV10+SOC single point with band energies, 2 runs (20 atoms, 24 k-points): 10 min (bands at 12 k-points) and 74 min (with a search for the band edges over many further k-points) on 16 vCPUs (Intel Xeon).", "Together these used 45 vCPU-hours."]}}